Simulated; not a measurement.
{"formula": "Zr2Ru", "space_group": "I4/mmm", "property": "optical response and colour of a metal", "method": {"name": "r²SCAN", "program": "dft", "known_error": "In our tests on 21 metals, its reflectance near 633 nm missed the measured one by 4 percentage points in the median, but by 19 to 28 in copper, TiN and AuAl₂, and in an earlier test by 38 in VN."}, "notes": ["The spectrum is that of independent particles, without local fields or spin–orbit coupling. The free electrons' damping isn't calculated, but taken as 0.1 eV. The transitions between bands are smeared by 0.1 eV, and their lifetimes, which would smooth peaks and dips, are left out.", "A reflectance is a flat surface's at normal incidence, and the colour is that of its mirror reflection in daylight. They and ε are means over polarisations. The film is free-standing and has that mean ε, and the sunlight is AM1.5G. The sphere is far smaller than the wavelength, and a value for a range is a mean over photon energy.", "The lowest plasmon is taken as the first energy at which ε₁ rises through zero with an ε₂ under 2, or under 5 if that zero is sharp. The strongest peak of energy loss can lie far higher. Over 8 eV ε₁ often grazes zero, so the plasmon can be many eV wide, and another zero could have counted. Its energy hasn't been tested against measurement."], "caution": "The crystal's structure or ground state is in some doubt; see the notes after the results.", "structure": {"cell": {"a": 3.289, "c": 10.577}, "sites": [["Zr", "4e", 0, 0, 0.3482], ["Ru", "2a", 0, 0, 0]], "relaxed_in": "r²SCAN", "starting_structure": "a calculated one from the Open Quantum Materials Database"}, "values": {"unscreened_plasma_energy_of_free_electrons_eV": 4.52, "least_unscreened_plasma_energy_over_polarisations_eV": 3.12, "polarisation_of_plasmon_and_onset": "across c", "lowest_plasmon_eV": 13.06, "interband_onset_eV": null, "reflectance_percent": {"450 nm": 59, "550 nm": 55, "633 nm": 53, "650 nm": 52}, "permittivity_at_633_nm": {"ε1": 11, "ε2": 25}, "interband_ε2": {"0.5 eV": 79, "0.75 eV": 46, "1 eV": 25, "1.25 eV": 20, "1.5 eV": 20, "2 eV": 25, "3 eV": 22, "5 eV": 11}, "colour_CIELAB": {"L*": 79, "a*": -1, "b*": -3, "C*": 3}, "sunlight_absorbed_by_an_opaque_piece_percent": 42, "daylight_through_a_10_nm_film_percent": 16, "width_of_hyperbolic_range_eV": 0.0, "absorption_of_a_small_sphere_in_water_um2_per_um3": {"400 to 700 nm": 9.4, "700 to 1350 nm": 5.4}, "mean_interband_ε2_from_800_to_2500_nm": 34}, "ground_state": {"method": "r²SCAN", "program": "dft", "energy_above_hull_meV_per_atom": 41, "magnetic_order": "none"}, "notes_on_the_results": {"notes": ["The free electrons' plasma energy is 4.52 eV (5.1 across c and 3.1 along c). The plasmon is given for light polarised across c, where the crystal conducts best. That polarisation's ε₁ first rises through zero at 1.26 eV, but with an ε₂ of 19 that is too damped to count as a plasmon. The lowest zero that is sharp, or has little loss, is the plasmon at 13.06 eV.", "Up to 8 eV, the mean ε₂ of the transitions between bands has a local peak of 29 at 2.5 eV. For light polarised across c, the ε₂ of the transitions between bands is already over 1 at 0.3 eV, the lowest energy that is looked at, so no onset is given. A clear window, in which it stays under 1 just above the plasmon, is looked for only where the plasmon lies under 5 eV.", "At 633 nm, depending on the polarisation, it reflects 51% across c and 55% along c, a contrast of 4 points.", "Between 0.5 and 5 eV, a small sphere of it in water absorbs with its most prominent peak at 4.96 eV, where its cross-section for each volume is 50 μm² per μm³ and ε is −3.3 + 10i for the polarisation that absorbs most. The sphere's plasmon needs ε₁ near −3.5 and a small ε₂.", "From 3.20 eV to 3.58 eV, ε₁ is negative for one polarisation and positive for another, and that is the widest of several such stretches. But to count as hyperbolic it has to be larger in size than ε₂ in both, and no such range is 0.05 eV wide. Within that stretch it comes nearest at 3.29 eV, where ε is −2.8 + 18i across c and 2.6 + 16i along c.", "The remaining notes are on the crystal's structure and ground state.", "Another structure of this formula, one from Alexandria in space group P4/mmm, lies 19 meV per atom below the crystal."]}, "run_times": {"this_property": ["r²SCAN single point with independent-particle optics (3 atoms, 1,125 k-points, 54 bands, k·p interpolation between the k-points): 41 s on 4 vCPUs (Intel Xeon)."]}}